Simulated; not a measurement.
{"formula": "Sr2ZnNbO6", "space_group": "P2_1/c", "property": "Bader charges", "method": {"name": "r²SCAN, with Bader's analysis of the density", "program": "our DFT code", "known_error": "In our tests on over 100 crystals, our DFT code's and VASP's mean charges of an element differed by 0.01 e in the median, and by about 0.3 e at most, in perchlorates, where our DFT code's match a calculation with all the electrons."}, "notes": ["A Bader charge is not an oxidation state: in a salt it's usually smaller, and in an alloy it also counts how the atoms share the space.", "Our own script averages the atoms' charges, and gives any maximum of the density on a bond between two like atoms of a non-metal or metalloid to those atoms.", "Electrons between the atoms, as in an electride, count as an atom's unless the density has a maximum there.", "The remaining notes are on the crystal's structure and ground state.", "r²SCAN can give a metal moments that are too large, or that the real one lacks, and can choose the wrong order."], "caution": "The crystal's structure or ground state is in some doubt; see the notes after the results.", "structure": {"cell": {"a": 5.644, "b": 5.613, "c": 9.745, "beta": 125.4}, "sites": [["Sr", "4e", 0.247, 0.0139, 0.7494], ["Zn", "2a", 0, 0, 0], ["Nb", "2d", 0.5, 0, 0.5], ["O", "4e", 0.209, 0.2265, 0.4743], ["O", "4e", 0.2484, 0.7336, 0.474], ["O", "4e", 0.3038, 0.0049, 0.254]], "relaxed_in": "r²SCAN", "starting_structure": "a calculated one from the Alexandria database"}, "values": {"mean_charges_e": {"Sr": 1.64, "Zn": 1.48, "Nb": 2.79, "O": -1.26}, "mean_basin_volumes_Å3": {"Sr": 15.8, "Zn": 7.9, "Nb": 8.7, "O": 12.9}}, "ground_state": {"method": "r²SCAN", "program": "our DFT code", "energy_above_hull_meV_per_atom": 69, "magnetic_order": "ferromagnetic"}, "notes_on_the_results": {"notes": ["The remaining notes are on the crystal's structure and ground state.", "The crystal's carriers and moments are those of holes in its anions' p bands. A functional without exact exchange spreads such holes too far, and so can a hybrid on the same symmetric structure. A real crystal would probably trap them, on single anions or in bonds between two, and not be a magnetic metal."]}, "run_times": {"this_property": ["Our DFT code, r²SCAN single point with Bader charges (20 atoms, 350 k-points, spin-polarised): 57 s on 16 vCPUs (AMD EPYC)."]}}